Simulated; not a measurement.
{"formula": "C4H2O4Pb", "space_group": "P2_1/c", "property": "band gap", "method": {"name": "HSE06, without phonons or spin–orbit coupling, but for the values that name the coupling", "program": "dft"}, "notes": ["The change that spin–orbit coupling makes to the gap is from HSE06 made self-consistent with it.", "Coordinates of k are in the reciprocal axes of the conventional cell."], "values": {"band_gap_eV": 4.41, "gap_type": "direct", "valence_top_at": "zone-boundary point k = (0.5, 0, 0)", "conduction_bottom_at": "zone-boundary point k = (0.5, 0, 0)", "least_direct_gap_eV": 4.41, "band_gap_with_spin_orbit_eV": 4.3, "least_direct_gap_with_spin_orbit_eV": 4.3}, "structure": {"cell": {"a": 9.682, "b": 6.851, "c": 8.215, "beta": 110.54}, "sites": [["Pb", "4e", 0.0885, 0.185, 0.3969], ["H", "4e", 0.4342, 0.7238, 0.493], ["H", "4e", 0.516, 0.5681, 0.7763], ["C", "4e", 0.2022, 0.6356, 0.4053], ["C", "4e", 0.301, 0.0468, 0.259], ["C", "4e", 0.3559, 0.6412, 0.5336], ["C", "4e", 0.4021, 0.557, 0.6903], ["O", "4e", 0.1184, 0.721, 0.8951], ["O", "4e", 0.1643, 0.0081, 0.8006], ["O", "4e", 0.1656, 0.068, 0.1592], ["O", "4e", 0.3456, 0.1073, 0.4131]], "relaxed_in": "r²SCAN+rVV10", "starting_structure": "a measured one from the Crystallography Open Database"}, "ground_state": {"method": "r²SCAN+rVV10", "program": "dft", "energy_above_hull_meV_per_atom": 207, "band_gap_eV": 3.42, "band_gap_with_spin_orbit_eV": 3.34, "magnetic_order": "none"}, "notes_on_the_results": {"on_the_method": {"known_error": "In our tests on crystals other than halides to which it gave 4 to 6 eV, HSE06 missed 14 measured band gaps by 0.4 eV on average, nearly always too narrow, and 28 edges of absorption by as much, either way."}}, "run_times": {"this_property": ["HSE06 single point with band energies, 2 runs (44 atoms): 26 s (8 k-points, bands at 1 k-point) and 37 s (12 k-points, bands at 6 k-points) on 16 vCPUs (AMD EPYC).", "HSE06+SOC single point with band energies (44 atoms, 8 k-points, bands at 1 k-point): 2.0 min on 32 vCPUs (AMD EPYC).", "Together these used 81 vCPU-minutes."]}}